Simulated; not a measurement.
{"formula": "La2CoCu", "space_group": "P4/mmm", "property": "altermagnetism and spin splitting", "method": {"name": "r²SCAN", "program": "dft", "known_error": "Its classing of a given order agreed with a second analysis for all 137 antiferromagnets in our tests, so it is as sure as the calculated order and structure."}, "notes": ["The remaining notes are on the crystal's structure and ground state.", "r²SCAN puts the magnetic metals Cr, Fe and Co too low in energy beside many of their compounds, so one that has been made can seem unstable, most of all where that element is among its competing phases.", "r²SCAN can give a metal moments that are too large, or that the real one lacks, and can choose the wrong order."], "structure": {"cell": {"a": 3.589, "c": 7.311}, "sites": [["La", "2g", 0, 0, 0.2417], ["Co", "1c", 0.5, 0.5, 0], ["Cu", "1d", 0.5, 0.5, 0.5]], "relaxed_in": "r²SCAN", "starting_structure": "a guess, made by putting other elements into a known structure and scaling its cell"}, "values": {"is_altermagnet": false, "largest_spin_moment_within_a_sphere_μB": 1.53}, "ground_state": {"method": "r²SCAN", "program": "dft", "energy_above_hull_meV_per_atom": 84, "magnetic_order": "antiferromagnetic"}, "notes_on_the_results": {"notes": ["In the calculated order, spins are parallel out to 7.18 Å, and opposed in all of the Co–Co pairs at 7.31 Å and in none at 8.02 Å. The real crystal's pattern can be another.", "It isn't an altermagnet, since a translation takes one spin's atoms to the other's, which makes the two spins' bands the same at every k-point. None of the orders that were searched is one."]}}